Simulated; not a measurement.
{"material": "amorphous Hf₀.₇Y₀.₃O₁.₁₃N₀.₄₈ on monolayer WSe₂", "family": "amorphous insulators on monolayer channels", "design": {"channel": "WSe2", "host": "Hf", "guest": "Y", "share": 0.3, "nitrogen": 0.3}, "what": "one periodic stack of amorphous Hf₀.₇Y₀.₃O₁.₁₃N₀.₄₈ and monolayer WSe₂, with two interfaces", "formula": "Hf33W12Y14H8N24O55Se24", "method": "A stack is periodic, with one perfect trigonal prismatic sheet of 12 formula units between the two faces of a film of the insulator. The film was melted and quenched alone by the learned potential PET-MAD, with every mass set to 25 u, and four hydrogens on each face, which extra anions balance (two H₂O in an oxide). Restraints kept it within 21 Å, the anions apart, and each hydrogen on an anion near its face. That potential, with D3's dispersion, laid the sheet on the film and set the stack's height. Then r²SCAN+rVV10 relaxed its atoms for up to about eight steps at Γ, and r²SCAN at one other k-point lined up the sheet and the film's middle by the potentials at their atoms. The insulator's edges are medians over 6 cells of the glass alone, which PET-MAD quenched and r²SCAN relaxed. They are from PBE0 with 1/ε∞ of exact exchange, in one snapshot of PET-MAD's zero-point and 300 K vibrations. The sheet is cut from the 2H crystal, as r²SCAN+rVV10 relaxes that. Its edges are the free sheet's in HSE06, each moved as spin–orbit coupling moves r²SCAN's. The code is our DFT code, but for the crystal, the spin–orbit shifts and the glass's ε∞, which are VASP's.", "check_against_measurements": {"summary": "This method failed its check, against 20 barriers for holes by photoemission on MoS₂ and WS₂ of one or more layers. A change of insulator was 1.31 eV off (root mean square), where 0.5 was allowed and predicting no change gives 1.28. The values were 1.0 eV off, and the worst, one each of TiO₂ and ZnO, 2.5 eV. Three changes of channel on silica were 0.95 eV off, against 0.57. Six conduction edges by internal photoemission were from 0.4 eV too low to 1.4 eV too high. These figures are from before hydrogen was tethered to the anions in the melt. The channel's gap, which the barrier for electrons subtracts, is unchecked, as are the density, the permittivity and the bonds.", "properties": {}}, "caveats": ["The barriers rest on the dipoles of the film's faces, which the potential and the assumed amount of hydrogen set, and the standard errors leave that out. The potential feels no long-range field, and nothing keeps a film unpolarised. So a stack's barriers are for the film's middle, between faces whose own can differ by 2 eV. An insulator that is grown on a sheet may meet it quite differently, and its screening of the sheet's gap isn't included.", "A stack has a gap if r²SCAN gives it over 0.3 eV at its one k-point. The others are averaged in, and the mean is unsound if they are the majority.", "By our own rule, a cell is partly crystallised if its cations' strongest Bragg peak is over half a perfect crystal's. Glassy ones have 0.15 to 0.4 of it, and some lie between.", "The hybrid's gaps of these glasses can miss those of real films by about 2 eV either way. Silica's is 9.9 eV against a measured 8.9 (Afanas'ev and Stesmans, 2000).", "The quick quench leaves defects in some films, such as molecules of water, or silicon with under four anions."], "this_stack": {"electron_barrier_ev": 1.58, "hole_barrier_ev": 0.884, "r2scan_gap_at_one_k_point_ev": 1.985}, "mean_of_all_stacks": {"electron_barrier_ev": 1.476, "hole_barrier_ev": 0.987, "percent_with_a_gap": 100.0}, "partly_crystallised": false, "strongest_bragg_peak_of_the_cations": 0.24, "closest_pair_across_without_hydrogen": {"atoms": "Se–O", "angstrom": 3.03}, "hydrogens_on_no_anion": 0, "oxygens_with_two_or_more_hydrogens": 0, "quench_ps": 13.8, "structure_from_learned_potential": {"lattice_angstrom": [[11.424, 0.0, 0.0], [-5.712, 9.894, 0.0], [0.0, 0.0, 25.12]], "sites_fractional": [["W", 0.179, 0.6648, 0.0689], ["Se", 0.8435, 0.331, 0.0039], ["Se", 0.8455, 0.3305, 0.1371], ["W", 0.3454, 0.9977, 0.07], ["Se", 0.0104, 0.6641, 0.004], ["Se", 0.0138, 0.665, 0.1357], ["W", 0.178, 0.1646, 0.0708], ["Se", 0.8445, 0.8305, 0.0048], ["Se", 0.8444, 0.8304, 0.1368], ["W", 0.3454, 0.4976, 0.0694], ["Se", 0.0111, 0.1629, 0.004], ["Se", 0.0109, 0.1664, 0.1363], ["W", 0.5111, 0.8308, 0.0699], ["Se", 0.178, 0.4967, 0.003], ["Se", 0.1778, 0.496, 0.1342], ["W", 0.5096, 0.3295, 0.0712], ["Se", 0.1773, 0.9971, 0.0045], ["Se", 0.1795, 0.9978, 0.1367], ["W", 0.6774, 0.6649, 0.0713], ["Se", 0.3444, 0.3294, 0.0044], ["Se", 0.344, 0.3321, 0.1367], ["W", 0.8446, 0.9975, 0.0707], ["Se", 0.5128, 0.665, 0.004], ["Se", 0.5094, 0.6639, 0.1366], ["W", 0.678, 0.1646, 0.0705], ["Se", 0.3458, 0.8321, 0.0031], ["Se", 0.3448, 0.8308, 0.1354], ["W", 0.8461, 0.497, 0.0713], ["Se", 0.5115, 0.1651, 0.0041], ["Se", 0.5107, 0.1633, 0.1368], ["W", 0.0115, 0.8309, 0.0707], ["Se", 0.6793, 0.4972, 0.0066], ["Se", 0.6772, 0.4969, 0.1373], ["W", 0.0099, 0.3304, 0.0694], ["Se", 0.6788, 0.9982, 0.0042], ["Se", 0.6769, 0.9966, 0.1363], ["Hf", 0.218, 0.3732, 0.6227], ["O", 0.0409, 0.1918, 0.7673], ["Hf", 0.8241, 0.0756, 0.5233], ["Hf", 0.6274, 0.1563, 0.7919], ["O", 0.1729, 0.8698, 0.6607], ["Hf", 0.861, 0.0542, 0.6481], ["O", 0.1405, 0.704, 0.475], ["O", 0.7513, 0.1082, 0.2633], ["O", 0.352, 0.7456, 0.7203], ["N", 0.6267, 0.4747, 0.6877], ["N", 0.6185, 0.451, 0.554], ["O", 0.4613, 0.7509, 0.2983], ["O", 0.3191, 0.3094, 0.572], ["Hf", 0.4116, 0.6246, 0.448], ["Hf", 0.3404, 0.9552, 0.6198], ["O", 0.0298, 0.8159, 0.8695], ["O", 0.748, 0.7135, 0.2906], ["N", 0.6131, 0.6672, 0.434], ["O", 0.1211, 0.4721, 0.7387], ["O", 0.0246, 0.2542, 0.6608], ["O", 0.8115, 0.7708, 0.7722], ["Hf", 0.8347, 0.6101, 0.5518], ["N", 0.4138, 0.0272, 0.4863], ["Hf", 0.0956, 0.0498, 0.4159], ["Hf", 0.8507, 0.0834, 0.4003], ["O", 0.2023, 0.4891, 0.4611], ["Hf", 0.9499, 0.3635, 0.6058], ["Hf", 0.3996, 0.1201, 0.413], ["O", 0.3569, 0.5355, 0.3703], ["N", 0.0928, 0.3368, 0.5542], ["Hf", 0.0745, 0.4172, 0.3964], ["O", 0.4605, 0.8077, 0.4189], ["Y", 0.9953, 0.666, 0.4096], ["Hf", 0.2126, 0.9996, 0.8424], ["N", 0.2952, 0.2863, 0.6838], ["Hf", 0.9256, 0.8679, 0.3121], ["Hf", 0.4311, 0.2986, 0.8521], ["N", 0.9102, 0.0045, 0.4629], ["O", 0.9055, 0.2578, 0.3562], ["O", 0.2349, 0.0202, 0.5721], ["Y", 0.1228, 0.6506, 0.6951], ["Y", 0.3439, 0.5384, 0.748], ["Y", 0.5605, 0.9687, 0.3121], ["N", 0.5304, 0.495, 0.8933], ["Hf", 0.6618, 0.1718, 0.6572], ["N", 0.7534, 0.1403, 0.4555], ["O", 0.3413, 0.2584, 0.2606], ["Y", 0.7451, 0.3146, 0.4041], ["Hf", 0.2072, 0.3155, 0.4945], ["O", 0.073, 0.9402, 0.7812], ["Hf", 0.0229, 0.6257, 0.285], ["Hf", 0.8013, 0.7875, 0.4645], ["Hf", 0.766, 0.4389, 0.7309], ["Hf", 0.5028, 0.4171, 0.6208], ["O", 0.9444, 0.4455, 0.4348], ["N", 0.7474, 0.0839, 0.7092], ["N", 0.065, 0.8151, 0.3027], ["O", 0.7287, 0.7251, 0.5398], ["N", 0.0153, 0.0208, 0.2525], ["O", 0.4289, 0.5421, 0.6274], ["O", 0.8206, 0.3048, 0.7866], ["N", 0.1238, 0.587, 0.3505], ["O", 0.8336, 0.5095, 0.3449], ["O", 0.9268, 0.8309, 0.3955], ["Hf", 0.6003, 0.4869, 0.4711], ["Hf", 0.3342, 0.7914, 0.8013], ["O", 0.2768, 0.8097, 0.5672], ["Y", 0.427, 0.2067, 0.5323], ["N", 0.5488, 0.3014, 0.442], ["Y", 0.5685, 0.7456, 0.5745], ["O", 0.8721, 0.5359, 0.2355], ["O", 0.5076, 0.9602, 0.6533], ["Hf", 0.3352, 0.3391, 0.327], ["Hf", 0.4444, 0.3016, 0.7327], ["Hf", 0.9569, 0.728, 0.7918], ["O", 0.7091, 0.9321, 0.3578], ["O", 0.3679, 0.6472, 0.8216], ["N", 0.4521, 0.4314, 0.789], ["O", 0.3283, 0.9223, 0.8523], ["O", 0.5636, 0.237, 0.8459], ["O", 0.2742, 0.1553, 0.891], ["O", 0.0953, 0.2473, 0.4241], ["O", 0.4939, 0.1709, 0.6136], ["N", 0.7936, 0.1639, 0.5967], ["O", 0.6925, 0.8542, 0.6511], ["O", 0.0089, 0.8207, 0.5313], ["Y", 0.5865, 0.6921, 0.3458], ["Y", 0.6261, 0.6262, 0.8144], ["O", 0.1564, 0.5224, 0.6291], ["O", 0.4015, 0.4405, 0.4762], ["O", 0.5665, 0.705, 0.7376], ["N", 0.8543, 0.3674, 0.6766], ["Y", 0.9807, 0.1888, 0.2802], ["O", 0.9432, 0.5132, 0.5652], ["O", 0.9957, 0.9897, 0.677], ["Hf", 0.036, 0.9159, 0.6045], ["N", 0.7794, 0.5387, 0.8099], ["Y", 0.2365, 0.0437, 0.2754], ["O", 0.3908, 0.6551, 0.5255], ["O", 0.3817, 0.9634, 0.2696], ["N", 0.274, 0.1531, 0.3617], ["O", 0.1393, 0.7261, 0.7799], ["Hf", 0.5536, 0.9742, 0.4632], ["O", 0.5334, 0.9479, 0.7831], ["O", 0.9204, 0.6367, 0.7174], ["O", 0.8863, 0.7297, 0.6213], ["Hf", 0.2074, 0.887, 0.5027], ["N", 0.8145, 0.6055, 0.4691], ["N", 0.6368, 0.9243, 0.5236], ["O", 0.9888, 0.0624, 0.349], ["O", 0.9318, 0.0111, 0.5791], ["Hf", 0.2701, 0.5909, 0.3048], ["O", 0.2369, 0.152, 0.4774], ["Y", 0.1751, 0.5905, 0.5358], ["O", 0.5405, 0.0912, 0.377], ["O", 0.1785, 0.3754, 0.3017], ["N", 0.5885, 0.2303, 0.7275], ["Y", 0.7576, 0.7134, 0.6908], ["O", 0.1816, 0.9301, 0.4259], ["N", 0.3131, 0.1523, 0.7838], ["N", 0.185, 0.6383, 0.2441], ["Y", 0.7051, 0.5068, 0.2801], ["Hf", 0.5709, 0.8774, 0.712], ["Hf", 0.9545, 0.2928, 0.7361], ["Hf", 0.135, 0.1094, 0.7357], ["O", 0.5306, 0.4729, 0.3277], ["H", 0.3257, 0.8694, 0.2584], ["H", 0.2, 0.6519, 0.2045], ["H", 0.7297, 0.1039, 0.2258], ["H", 0.998, 0.9876, 0.214], ["H", 0.4617, 0.5209, 0.9067], ["H", 0.5896, 0.5065, 0.9255], ["H", 0.7665, 0.4714, 0.8392], ["H", 0.0292, 0.7679, 0.9012]]}, "structure_after_r2scan": {"lattice_angstrom": [[11.424, 0.0, 0.0], [-5.712, 9.894, 0.0], [0.0, 0.0, 25.12]], "sites_fractional": [["W", 0.1901, 0.6667, 0.0681], ["Se", 0.8554, 0.3334, 0.0019], ["Se", 0.8568, 0.3327, 0.1357], ["W", 0.357, 0.9994, 0.0685], ["Se", 0.0223, 0.666, 0.0023], ["Se", 0.0239, 0.6665, 0.1352], ["W", 0.1894, 0.1666, 0.0693], ["Se", 0.8558, 0.8322, 0.0024], ["Se", 0.8552, 0.8318, 0.1355], ["W", 0.3565, 0.4985, 0.0681], ["Se", 0.023, 0.165, 0.002], ["Se", 0.0218, 0.1679, 0.1353], ["W", 0.522, 0.8324, 0.0684], ["Se", 0.1894, 0.499, 0.0015], ["Se", 0.1891, 0.4975, 0.1337], ["W", 0.5207, 0.3314, 0.0691], ["Se", 0.1888, 0.9989, 0.0029], ["Se", 0.1908, 0.9993, 0.1356], ["W", 0.6888, 0.6665, 0.0692], ["Se", 0.3545, 0.3307, 0.0023], ["Se", 0.3557, 0.3336, 0.1357], ["W", 0.8564, 0.9992, 0.0689], ["Se", 0.5233, 0.667, 0.0023], ["Se", 0.5211, 0.6655, 0.1354], ["W", 0.6895, 0.1672, 0.0686], ["Se", 0.3565, 0.8334, 0.0014], ["Se", 0.3567, 0.833, 0.1348], ["W", 0.8576, 0.4993, 0.0697], ["Se", 0.5223, 0.1662, 0.0018], ["Se", 0.5228, 0.1659, 0.1356], ["W", 0.0224, 0.8321, 0.0691], ["Se", 0.6911, 0.499, 0.0042], ["Se", 0.6882, 0.4985, 0.1356], ["W", 0.0215, 0.332, 0.0678], ["Se", 0.6899, 1.0, 0.0022], ["Se", 0.6886, 0.9989, 0.1346], ["Hf", 0.2173, 0.3723, 0.6236], ["O", 0.0353, 0.1896, 0.7673], ["Hf", 0.821, 0.0777, 0.524], ["Hf", 0.6259, 0.1577, 0.7926], ["O", 0.1712, 0.8741, 0.6631], ["Hf", 0.8567, 0.0554, 0.649], ["O", 0.1391, 0.7034, 0.4757], ["O", 0.7472, 0.107, 0.2636], ["O", 0.3482, 0.747, 0.7209], ["N", 0.6247, 0.4754, 0.6874], ["N", 0.6182, 0.4477, 0.5532], ["O", 0.4558, 0.7476, 0.2988], ["O", 0.3158, 0.3067, 0.5724], ["Hf", 0.4092, 0.6228, 0.4481], ["Hf", 0.3343, 0.9588, 0.6209], ["O", 0.0269, 0.8128, 0.8703], ["O", 0.7455, 0.709, 0.2921], ["N", 0.6121, 0.6672, 0.4342], ["O", 0.1171, 0.4745, 0.7402], ["O", 0.0205, 0.2545, 0.6617], ["O", 0.8087, 0.7712, 0.771], ["Hf", 0.8299, 0.6059, 0.5524], ["N", 0.4103, 0.0256, 0.4869], ["Hf", 0.0946, 0.0502, 0.4168], ["Hf", 0.8453, 0.0784, 0.4003], ["O", 0.2011, 0.488, 0.4622], ["Hf", 0.949, 0.3641, 0.6073], ["Hf", 0.3972, 0.1169, 0.4127], ["O", 0.3507, 0.5306, 0.3704], ["N", 0.0917, 0.3373, 0.5551], ["Hf", 0.0747, 0.415, 0.3971], ["O", 0.4618, 0.8063, 0.4175], ["Y", 0.9958, 0.6659, 0.41], ["Hf", 0.2086, 0.9998, 0.8436], ["N", 0.2867, 0.2807, 0.6846], ["Hf", 0.9213, 0.8648, 0.3137], ["Hf", 0.4275, 0.2977, 0.8518], ["N", 0.9077, 0.0049, 0.4633], ["O", 0.9042, 0.2552, 0.3576], ["O", 0.2297, 0.0202, 0.5721], ["Y", 0.1208, 0.6527, 0.6951], ["Y", 0.3392, 0.5405, 0.7497], ["Y", 0.555, 0.9649, 0.3123], ["N", 0.5265, 0.4958, 0.893], ["Hf", 0.6575, 0.1734, 0.6582], ["N", 0.7461, 0.1347, 0.455], ["O", 0.3394, 0.2553, 0.2607], ["Y", 0.7445, 0.3128, 0.4064], ["Hf", 0.206, 0.3155, 0.4955], ["O", 0.0677, 0.9424, 0.7832], ["Hf", 0.017, 0.6216, 0.2854], ["Hf", 0.8013, 0.7869, 0.466], ["Hf", 0.7637, 0.4415, 0.7312], ["Hf", 0.5024, 0.4104, 0.6199], ["O", 0.9452, 0.4439, 0.4354], ["N", 0.7421, 0.0842, 0.7097], ["N", 0.06, 0.811, 0.304], ["O", 0.7248, 0.7228, 0.5407], ["N", 0.0131, 0.0178, 0.2539], ["O", 0.428, 0.5376, 0.6266], ["O", 0.8188, 0.3046, 0.7884], ["N", 0.1211, 0.5834, 0.3501], ["O", 0.8349, 0.5076, 0.3448], ["O", 0.9255, 0.8301, 0.3966], ["Hf", 0.5989, 0.4864, 0.4701], ["Hf", 0.3311, 0.7948, 0.8018], ["O", 0.269, 0.8092, 0.5696], ["Y", 0.424, 0.2064, 0.5311], ["N", 0.5453, 0.2995, 0.4414], ["Y", 0.5647, 0.7443, 0.5749], ["O", 0.8666, 0.5309, 0.2352], ["O", 0.5023, 0.9646, 0.6539], ["Hf", 0.3312, 0.3363, 0.3269], ["Hf", 0.4387, 0.2999, 0.7327], ["Hf", 0.9546, 0.7306, 0.7915], ["O", 0.7084, 0.9293, 0.3555], ["O", 0.3606, 0.649, 0.8229], ["N", 0.4473, 0.4317, 0.7885], ["O", 0.3255, 0.9242, 0.8538], ["O", 0.5627, 0.2399, 0.8468], ["O", 0.273, 0.1557, 0.8921], ["O", 0.0966, 0.2469, 0.4245], ["O", 0.4878, 0.1807, 0.6161], ["N", 0.7914, 0.1658, 0.5979], ["O", 0.6875, 0.8548, 0.6516], ["O", 0.0032, 0.8239, 0.5295], ["Y", 0.5823, 0.6903, 0.3461], ["Y", 0.623, 0.6262, 0.8133], ["O", 0.1567, 0.5229, 0.6305], ["O", 0.4019, 0.4422, 0.4787], ["O", 0.5621, 0.7065, 0.7386], ["N", 0.8529, 0.3687, 0.6779], ["Y", 0.975, 0.1844, 0.2822], ["O", 0.9432, 0.5146, 0.5667], ["O", 0.9899, 0.9885, 0.6766], ["Hf", 0.0299, 0.9171, 0.6031], ["N", 0.7779, 0.5407, 0.8103], ["Y", 0.2331, 0.0406, 0.277], ["O", 0.3902, 0.6636, 0.5241], ["O", 0.3786, 0.9613, 0.2679], ["N", 0.2699, 0.1493, 0.3609], ["O", 0.1379, 0.731, 0.7796], ["Hf", 0.5484, 0.9689, 0.4649], ["O", 0.5287, 0.9492, 0.7832], ["O", 0.9181, 0.6378, 0.7178], ["O", 0.8858, 0.7302, 0.6208], ["Hf", 0.2027, 0.8854, 0.5037], ["N", 0.8131, 0.6033, 0.4698], ["N", 0.6343, 0.9274, 0.5263], ["O", 0.9862, 0.0609, 0.3499], ["O", 0.9246, 0.0105, 0.579], ["Hf", 0.265, 0.5861, 0.304], ["O", 0.2372, 0.1529, 0.4772], ["Y", 0.1732, 0.5904, 0.5369], ["O", 0.5377, 0.0908, 0.3758], ["O", 0.1733, 0.3705, 0.3008], ["N", 0.5869, 0.2326, 0.7287], ["Y", 0.7542, 0.7143, 0.6898], ["O", 0.1803, 0.9301, 0.4267], ["N", 0.31, 0.151, 0.7847], ["N", 0.182, 0.6374, 0.2437], ["Y", 0.7017, 0.5018, 0.2825], ["Hf", 0.5659, 0.8788, 0.712], ["Hf", 0.9521, 0.2948, 0.737], ["Hf", 0.1286, 0.1065, 0.7356], ["O", 0.5267, 0.4696, 0.3285], ["H", 0.3236, 0.8667, 0.2572], ["H", 0.1956, 0.661, 0.2046], ["H", 0.7272, 0.1153, 0.2269], ["H", 0.9943, 0.9825, 0.2156], ["H", 0.4571, 0.5216, 0.9051], ["H", 0.5863, 0.5077, 0.9248], ["H", 0.7651, 0.4735, 0.8396], ["H", 0.0323, 0.7617, 0.8998]]}, "definitions": "The barrier for holes is the channel's valence edge less the insulator's, and that for electrons is the insulator's conduction edge less the channel's. By our own rule, the glass's valence edge passes over one filled level for every 20 anions, which in oxides usually puts it 0.2 to 0.7 eV under the highest, and with nitrogen can put it further. Its conduction edge passes over up to as many empty levels that are spread over fewer than ten atoms.", "run_times": ["r²SCAN and HSE06 on the channel in our DFT code, 2 runs (3 to 12 atoms): 24 to 45 s each on 16 vCPUs (AMD EPYC, Intel Xeon).", "melt, quench and vibrations of the glass with PET-MAD, 6 runs (104 atoms): 1,529 to 2,790 s each on 4 vCPUs (AMD EPYC).", "r²SCAN relaxation of the glass in our DFT code, 6 runs (104 atoms): 143 to 904 s each on 16 vCPUs (AMD EPYC, Intel Xeon).", "levels of the glass in our DFT code, once with HSE06 and twice with dielectric-dependent PBE0, 6 runs (104 atoms): 432 to 828 s each on 16 vCPUs (AMD EPYC, Intel Xeon).", "melt and quench of the film with PET-MAD, 16 runs (134 atoms): 1,832 to 3,941 s each on 4 vCPUs (AMD EPYC).", "relaxation of the sheet on the film with PET-MAD and D3, 16 runs (170 atoms): 437 to 946 s each on 4 vCPUs (AMD EPYC).", "r²SCAN+rVV10 relaxation of the stack in our DFT code, 16 runs (170 atoms): 100 to 447 s each on 16 vCPUs (AMD EPYC, Intel Xeon)."]}